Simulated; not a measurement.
{"material": "amorphous Hf₀.₇Si₀.₃O₂ on InGaSb₂", "family": "amorphous insulators on silicon, germanium and other cubic channels", "design": {"channel": "InGaSb2", "host": "Hf", "guest": "Si", "share": 0.3, "nitrogen": 0}, "what": "band alignment of amorphous Hf₀.₇Si₀.₃O₂ and InGaSb₂(001), as the mean of 10 stacks", "method": "A stack is periodic, with two abrupt interfaces on InGaSb₂(001), and has no native oxide, interlayer, hydrogen or fixed charge. Both of the channel's faces end in Ga and In. The insulator has just enough extra anions to take the electrons of the faces' cut bonds. The channel is an unstrained, ordered cell of eight atoms, and not a random alloy. The insulator was melted and quenched between the faces by the learned potential PET-MAD, with every mass set to 25 u, under restraints that keep the channel whole, its back bonds free of anions, the anions apart and the film unpolarised. Then r²SCAN relaxed it for up to about eight steps at one k-point, with the channel's inner planes held, and lined up the two sides by the potentials at their atoms. The insulator's edges are medians over 6 cells of the glass alone, which PET-MAD quenched and r²SCAN relaxed. They are from PBE0 with 1/ε∞ of exact exchange, in one snapshot of PET-MAD's zero-point and 300 K vibrations. The channel's edges are HSE06's at r²SCAN's lattice, with the valence edge raised as spin–orbit coupling raises r²SCAN's. The code is our DFT code, but for the channel's lattice and spin–orbit shift and the glass's ε∞, which are VASP's. The optical permittivity is from r²SCAN in VASP.", "check_against_measurements": {"summary": "This method failed its check, against internal photoemission from one group on 12 channels and photoemission from seven groups on silicon. Between channels, a change in the insulator's conduction edge over the channel's valence edge was 0.68 eV off (root mean square), where 0.5 was allowed and predicting no change gives 0.70. A change of insulator was 0.69 eV off for electrons, against 0.64, and 0.87 for holes, against 0.92. Without silica, both were about twice as far off as predicting no change. Against internal photoemission, the conduction edges of insulators other than silica lay 0.5 eV too low on silicon, on average, and 0.5 eV too high on germanium. Barriers for holes were 0.7 eV too high on average, and Al₂O₃'s and HfO₂'s on silicon 0.9 to 2.3 eV too high. Nine of the alloy channels weren't compared, SiGe among them. The channel's gap, which the barrier for electrons subtracts, is unchecked, as are the density, the permittivity and the bonds.", "properties": {}}, "caveats": ["The potential feels no long-range field, and it sets where the ions near the interface end up, and so the interface's dipole. Melting eight pairs again in r²SCAN moved their mean barriers by up to 0.7 eV, and the standard errors leave that out.", "A stack has a gap if r²SCAN gives it over 0.3 eV at its one k-point. The others are averaged in, and the mean is unsound if they are the majority.", "By our own rule, a cell is partly crystallised if its cations' strongest Bragg peak is over half a perfect crystal's. Glassy ones have 0.15 to 0.4 of it, and some lie between.", "The hybrid's gaps of these glasses can miss those of real films by about 2 eV either way. Silica's is 9.9 eV against a measured 8.9 (Afanas'ev and Stesmans, 2000)."], "caution": "Some of these results are doubtful; see the notes after them.", "percent_of_stacks_with_a_gap": 90.0, "channel_gap_ev": 0.12, "values": {"electron_barrier_ev": 3.314, "hole_barrier_ev": 3.467, "insulator_gap_ev": 6.901, "density_g_cm3": 6.655, "optical_permittivity": 3.374}, "standard_errors_of_sampling": {"electron_barrier_ev": 0.13, "hole_barrier_ev": 0.101, "insulator_gap_ev": 0.099, "density_g_cm3": 0.084, "optical_permittivity": 0.043}, "standard_deviation_between_stacks_ev": 0.239, "with_the_glass_edges_from": {"r2scan": {"electron_barrier_ev": 2.526, "hole_barrier_ev": 2.218}, "hse06": {"electron_barrier_ev": 2.885, "hole_barrier_ev": 2.95}, "dielectric_dependent_pbe0_at_rest": {"electron_barrier_ev": 3.414, "hole_barrier_ev": 3.654}}, "partly_crystallised_but_counted_with_the_rest": {"stacks": "0 of 10", "cells_of_the_glass": "0 of 6"}, "definitions": "The barrier for holes is the channel's valence edge less the insulator's, and that for electrons is the insulator's conduction edge less the channel's. By our own rule, the glass's valence edge passes over one filled level for every 20 anions, which in oxides usually puts it 0.2 to 0.7 eV under the highest, and with nitrogen can put it further. Its conduction edge passes over up to as many empty levels that are spread over fewer than ten atoms.", "notes_on_the_results": {"caveats": ["The channel has next to no gap in this calculation, and any that the real one has would lower the barrier for electrons."]}, "run_times": ["r²SCAN and HSE06 on the channel's crystal in our DFT code (8 atoms): 296 s on 16 vCPUs (Intel Xeon).", "melt, quench and vibrations of the glass with PET-MAD, 6 runs (102 atoms): 1,969 to 2,621 s each on 4 vCPUs (AMD EPYC).", "r²SCAN relaxation of the glass in our DFT code, 6 runs (102 atoms): 174 to 953 s each on 16 vCPUs (AMD EPYC, Intel Xeon).", "levels of the glass in our DFT code, once with HSE06 and twice with dielectric-dependent PBE0, 6 runs (102 atoms): 341 to 704 s each on 16 vCPUs (AMD EPYC, Intel Xeon).", "melt and quench of the insulator on the channel with PET-MAD, 10 runs (271 atoms): 884 to 1,641 s each on 16 vCPUs (AMD EPYC, Intel Xeon).", "r²SCAN relaxation of the stack in our DFT code, 10 runs (271 atoms): 520 to 1,598 s each on 16 vCPUs (AMD EPYC, Intel Xeon)."]}